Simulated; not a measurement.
{"formula": "NbOCl3", "space_group": "P-42_1m", "property": "refractive index and optical absorption", "method": {"name": "r²SCAN+rVV10 by independent particles, moved to HSE06's gap, without excitons, local fields, phonons or spin–orbit coupling", "program": "dft", "known_error": "In our tests on 54 crystals with direct gaps over 1.2 eV, it missed the refractive index measured below the gap by 3% on average, while Abbe numbers were about a quarter too high, and absorption near the edge was often only half the measured."}, "notes": ["Local fields would lower the index and the absorption most for light polarised perpendicular to its chains.", "The onsets share the error of HSE06's gap. In our tests on 35 oxides of early transition metals to which it gave over 4 eV, HSE06's gap was always wider than the measured one, mostly an edge of absorption, by 1.0 eV on average.", "Coordinates of k are in the reciprocal axes of the conventional cell.", "The remaining notes are on the crystal's structure and ground state.", "The gap of a halide in r²SCAN+rVV10 is typically 25 to 35% too narrow, by our tests."], "structure": {"cell": {"a": 10.84, "c": 3.879}, "sites": [["Nb", "4e", 0.1276, 0.6276, 0.2025], ["O", "4e", 0.1154, 0.6154, 0.746], ["Cl", "4e", 0.3939, 0.8939, 0.7393], ["Cl", "8f", 0.107, 0.8363, 0.2532]], "relaxed_in": "r²SCAN+rVV10", "starting_structure": "a measured one from the Crystallography Open Database"}, "values": {"refractive_index_at_long_wavelengths": 2.07, "electronic_permittivity": 4.29, "refractive_index_at_589_nm": 2.16, "refractive_index_at_589_nm_by_polarisation": {"across c": 2.19, "along c": 2.11}, "birefringence_at_long_wavelengths": 0.061, "birefringence_at_589_nm": 0.079, "abbe_number": 16, "onset_of_direct_absorption_at_1_per_μm_eV": 4.14, "onset_above_band_gap_eV": 0.07, "onset_of_direct_absorption_at_10_per_μm_eV": 4.19, "direct_absorption_at_589_nm_per_μm": 0, "efficiency_of_an_ideal_solar_cell_0.5_μm_thick_by_direct_absorption_percent": 0.0}, "ground_state": {"method": "r²SCAN+rVV10", "program": "dft", "energy_above_hull_meV_per_atom": 0, "magnetic_order": "none"}, "notes_on_the_results": {"notes": ["Every transition is moved up by 0.92 eV, which makes the least direct gap 4.14 eV, as in HSE06. The band gap in HSE06 is 4.07 eV, and without phonons nothing is absorbed between the two.", "The transition across r²SCAN+rVV10's least direct gap, at a point near k = (0.4, 0.34, 0.24), is weak: its Kane energy 2|p|²/m is 0.02 eV, as a mean over polarisations. Several states lie at each end, and the Kane energy is summed over those at one end. The first transition at that point whose mean Kane energy is 1 eV or more lies 1.08 eV higher. But absorption is strong just above that gap, so the transition across the least direct gap doesn't describe the edge.", "The polarisations' onsets lie close together: their spread, from where one reaches 1 per μm to where all do, is 0.03 eV.", "Up to 11 eV, the mean ε₂, smoothed, has peaks of 6.6 at 5.0 eV, 3.7 at 6.9 eV, 3.9 at 7.7 eV and 3.0 at 8.8 eV."]}, "run_times": {"this_property": ["HSE06 single point with band energies (20 atoms, 12 k-points, bands at 7 k-points): 54 s on 16 vCPUs (AMD EPYC).", "r²SCAN+rVV10 single point with independent-particle optics, 2 runs (20 atoms, 63 k-points): 60 s (1 k-point for the optics, 59 empty bands) and 12 min (105 empty bands) on 4 vCPUs (AMD EPYC).", "Together these used 65 vCPU-minutes."]}}